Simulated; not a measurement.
{"formula": "Li2ZnSnF6", "space_group": "R3", "property": "spin–orbit splittings at the band edges", "method": {"name": "r²SCAN with spin–orbit coupling", "program": "dft", "known_error": "In our tests on 11 semiconductors with no atom heavier than tellurium, r²SCAN's split-off energies were typically 5% under the measured ones (in Carrier and Wei, arXiv:cond-mat/0403409), while its gaps are usually too narrow, and its spin splittings have had only one test against measurement (Sakano et al., arXiv:1205.3005)."}, "notes": ["The bands, and so the gap, were made self-consistent with spin–orbit coupling, with no atom moved.", "Coordinates of k are in the reciprocal axes of the conventional cell.", "The remaining notes are on the crystal's structure and ground state.", "The gap of a halide in r²SCAN is typically 25 to 35% too narrow, by our tests."], "structure": {"cell": {"a": 5.327, "c": 14.014}, "sites": [["Li", "3a", 0, 0, 0], ["Li", "3a", 0, 0, 0.4989], ["Zn", "3a", 0, 0, 0.7048], ["Sn", "3a", 0, 0, 0.2233], ["F", "9b", 0.0033, 0.3143, 0.1017], ["F", "9b", 0.0181, 0.578, 0.2693]], "relaxed_in": "r²SCAN", "starting_structure": "a calculated one from the Alexandria database"}, "values": {"r²SCAN_gap_without_the_coupling_eV": 3.71, "r²SCAN_gap_with_the_coupling_eV": 3.68, "valence_top_at": "near k = (0.73, −0.47, 0.48)", "conduction_bottom_at": "zone-boundary point k = (0, 0, 1.5)", "valence_spin_splitting_meV": 3, "conduction_spin_splitting_meV": 0, "conduction_spin_splitting_coefficient_α_eV_Å": 0.05}, "ground_state": {"method": "r²SCAN", "program": "dft", "energy_above_hull_meV_per_atom": 77, "magnetic_order": "none"}, "notes_on_the_results": {"notes": ["Without the coupling, neither edge is a threefold level that lies clear of the other bands, so no split-off energy is given.", "Spins at the valence edge: the band's two branches lie 2.6 meV apart. The edge is a valley away from the k-points at which time reversal makes them meet, so it has no linear coefficient.", "Spins at the conduction edge: the band's two branches lie within 1 meV of each other. Near the zone-boundary point k = (0, 0, 1.5) they part by 2αk, with a linear coefficient α of 0.05 eV Å across [0 0 1] and next to nothing along it. The spins circle round the point at right angles to k, in Rashba's pattern. Their component along any one axis makes up at most 50% of their squared length, with each direction of k weighted by its splitting squared. Rashba's pattern makes up 96% of the spins' squared length, with the same weights."]}, "run_times": {"this_property": ["r²SCAN+SOC single point with band energies (10 atoms, 98 k-points, with a search for the band edges over many further k-points): 13 s on 16 vCPUs (AMD EPYC)."]}}